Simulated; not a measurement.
{"formula": "Pt2MnAl", "space_group": "P4/mmm", "property": "magnetic ground state among collinear orders", "method": {"name": "r²SCAN", "program": "dft", "known_error": "On metals of V to Ni other than oxides and halides in our tests, it told rightly whether a magnet has a net moment or is an antiferromagnet in 82 of 96, made strong magnets' net moments 14% too large on average, and gave moments to 13 of 22 that have no magnetic order. Its competing phases and elements may have used any of our builds. Put on one zero, their energies agreed within 0.13 meV per atom in nine of ten, but about one magnetic run in fifty ended in another state."}, "notes": ["The moments are spins alone, and a site's is that within a sphere whose radius is about 0.4 of its atom's shortest bond.", "The values with spin–orbit coupling rest on a further run, with no atom moved and the spins started along c. All the others leave it out.", "Plain r²SCAN's moments in the antiferromagnetic metals that we tested were about right where the measured ones are large, but 1 to 2 μB too high where those are about 2 μB or less. Plain r²SCAN also gives moments, small or large, to many metals that have no magnetic order."], "caution": "Some of these results are doubtful; see the notes after them.", "structure": {"cell": {"a": 2.845, "c": 7.172}, "sites": [["Pt", "2g", 0, 0, 0.2649], ["Mn", "1c", 0.5, 0.5, 0], ["Al", "1d", 0.5, 0.5, 0.5]], "relaxed_in": "r²SCAN", "starting_structure": "a calculated one from the Alexandria database"}, "values": {"magnetic_order": "antiferromagnetic", "kind_of_order_is_decided_in_this_method": true, "net_moment_μB_per_formula_unit": 0.0, "site_moments_μB": {"Mn": [4.1, -4.1]}, "with_spin_orbit": {"sizes_of_spin_moments_μB": {"Mn": 4.1}}, "without_it_on_the_same_k_points": {"sizes_of_spin_moments_μB": {"Mn": 4.1}}, "list_of_orders": [{"order": "the ground state's order (spins opposed in all of the Mn–Mn pairs at 2.87 Å, none at 4.06 Å and all at 7.09 Å)", "energy_meV_per_magnetic_atom": -82}, {"order": "parallel spins", "energy_meV_per_magnetic_atom": 0}, {"order": "spins opposed in all of the Mn–Mn pairs at 2.87 Å, none at 4.06 Å and none at 7.09 Å", "energy_meV_per_magnetic_atom": 13.8}, {"order": "spins opposed in half of the Mn–Mn pairs at 2.87 Å, half at 4.06 Å and none at 7.09 Å", "energy_meV_per_magnetic_atom": 17.6}]}, "ground_state": {"method": "r²SCAN", "program": "dft", "energy_above_hull_meV_per_atom": 4}, "notes_on_the_results": {"notes": ["By their coarse meshes of k-points, the list's energies can be several meV off.", "Spins are opposed in all of the Mn–Mn pairs at 2.85 Å and in none at 4.02 Å. The spins form alternating (111) layers, 1.9 Å apart.", "This is the lowest state found from eight collinear starts. The list's distances and energies, per Mn, are from rougher runs with fewer k-points, on the structure relaxed from parallel spins. With the two compared states relaxed and with the full k-points, this state lies 90 meV per Mn below parallel spins. The list leaves out further states, from +29 up."]}}